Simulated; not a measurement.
{"formula": "Cs5Ce2Cl12", "space_group": "C2/m", "property": "orbital make-up of the electronic states", "method": {"name": "r²SCAN+U (U = 1 eV on Ce), with Löwdin's projections of the states", "program": "dft", "known_error": "We haven't tested it with a U on an f shell, and without a U another choice of orbitals often changes a share by 10 to 60% of itself, and typically moves a centre by 0.1 eV, or by 0.3 for an early metal's d and 0.7 for a metal's p."}, "notes": ["The DFT code projects the states on free atoms' orbitals, made orthogonal by Löwdin's method, and our own script averages over energy, so counts and shares are approximate.", "A shell's centre is the mean energy of the middle 80% of its filled states, over all its element's atoms, and its marks are the means around their 10% and 90% points. Its count includes its share of the bonds, so a formally empty shell has one too.", "Energies are from the Fermi level, and states are counted down to −12 eV, or −17 for Cs 5p, Ce 5d and Cl 3p. A shell may have gaps between its marks, so its centre is a mean and needn't be a level. Weight in a distant band can pull a mark far out, and the centre too.", "The U lowers the filled states of the shell that it acts on and raises the empty ones, so these figures depend on its size.", "Densities of states are of both spins, and are converged to about 5%, except beside narrow peaks and in dips. Those at the Fermi level are averaged over about 0.1 eV, so beside a steep edge they take in its tail.", "The empty d shell of Cs isn't projected on, though those of Ca, Sr and Ba are. So the other atoms' figures take in part of that weight, and can read up to about a fifth higher than they would beside one of those three.", "Most metals' empty p shells aren't projected on, so their neighbours' counts and shares take in part of that weight.", "The d shell of Ce is wide enough to take in part of the neighbours' states, so its weight in the filled states and at the Fermi level can be too high.", "These states are calculated without spin–orbit coupling, which would split Ce 4f and Cs 5p.", "The remaining notes are on the crystal's structure and ground state.", "r²SCAN+U can choose the wrong magnetic order, or give one to a crystal that really has none."], "caution": "The crystal's structure or ground state is in some doubt; see the notes after the results.", "structure": {"cell": {"a": 16.486, "b": 10.033, "c": 8.51, "beta": 101.4}, "sites": [["Cs", "2a", 0, 0, 0], ["Cs", "4i", 0.2509, 0, 0.5154], ["Cs", "4i", 0.3643, 0, 0.9844], ["Ce", "4h", 0, 0.2489, 0.5], ["Cl", "4i", 0.0696, 0, 0.6519], ["Cl", "4i", 0.4699, 0, 0.6652], ["Cl", "8j", 0.1035, 0.204, 0.2872], ["Cl", "8j", 0.1472, 0.2983, 0.7069]], "relaxed_in": "r²SCAN+U (U = 1 eV on Ce)", "starting_structure": "a calculated one from the Alexandria database"}, "values": {"filled_shells": {"Cs 5p": {"electrons_per_atom": 6.0, "centre_eV": -7.2, "lower_mark_eV": -7.7, "upper_mark_eV": -6.8}, "Ce 5d": {"electrons_per_atom": 1.8, "centre_eV": null, "lower_mark_eV": null, "upper_mark_eV": -1.8}, "Ce 4f": {"electrons_per_atom": 1.0, "centre_eV": -0.78, "lower_mark_eV": -2.1, "upper_mark_eV": 0.0}, "Cl 3p": {"electrons_per_atom": 5.5, "centre_eV": -1.97, "lower_mark_eV": -3.1, "upper_mark_eV": -1.1}}, "states_at_the_fermi_level_per_eV_per_atom": 0.59, "mean_states_per_eV_per_atom_in_ranges_from_the_fermi_level": {"−1.5 to 0 eV": 0.78, "−0.3 to 0 eV": 0.18, "0 to 0.3 eV": 0.18, "0 to 1.5 eV": 0.25}, "shares_at_the_fermi_level_percent": {"Ce 4f": 96, "Cl 3p": 4}, "states_at_the_fermi_level_per_eV_per_atom_of_its_element": {"Ce 5d": 0.002, "Ce 4f": 5.33, "Cl 3p": 0.039}}, "ground_state": {"method": "r²SCAN+U", "program": "dft", "energy_above_hull_meV_per_atom": 71, "magnetic_order": "ferromagnetic", "kind_of_order_is_decided_in_this_method": false}, "notes_on_the_results": {"notes": ["Part of Ce 5d lies far down, among the s bands, which pull its lower mark down to −14.1 eV, and can pull its centre too, which comes out at −4.32 eV, so neither is given as a value.", "Within 1.5 eV of the Fermi level the density of states, per eV and atom and averaged over about 0.1 eV, is highest (2.16) at −1.40 eV. It stays above half of that from −2.18 to −0.93 eV, which reaches beyond those 1.5 eV. Unaveraged, it is under 0.002, as in a gap or a very light band, from about +0.03 to +1.12 eV.", "The remaining notes are on the crystal's structure and ground state.", "The magnetic order is undecided, since the lowest states are too close to rank with confidence.", "The electrons with a U may settle in several states, and this is the lowest that a search found in this cell.", "The crystal comes out as a metal with its U, which suits insulators: a U favours moments, and an order of charges or orbitals that would open a gap can be missed."]}, "run_times": {"this_property": ["r²SCAN+U single point with density of states (19 atoms, 80 k-points, 8×8×8 k-mesh for the density of states, spin-polarised): 9.2 min on 16 vCPUs (Intel Xeon)."]}}